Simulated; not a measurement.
{"formula": "Sr6ON2F3", "space_group": "C2/m", "property": "dielectric response", "method": {"name": "PBEsol perturbation theory, at 0 K", "program": "dft", "known_error": "In our tests of PBEsol on magnetic insulators, nearly all with a U, the electronic permittivity was typically 17% above the measured one (17 crystals, whose mean errors ran from 5 to 40%), and the static one typically 15% off, mostly too high, and at worst by about 43% (19, many measured at room temperature)."}, "notes": ["HSE06, or a U, can also open a gap in a crystal that is really a metal, and an insulator's response then doesn't apply to it.", "The remaining notes are on the crystal's structure and ground state.", "Without a U, r²SCAN can turn an insulating oxide or halide with moments into a metal.", "r²SCAN can give a metal moments that are too large, or that the real one lacks, and can choose the wrong order."], "caution": "Some of these results are doubtful; see the notes after them.", "structure": {"cell": {"a": 6.389, "b": 11.588, "c": 6.483, "beta": 104.13}, "sites": [["Sr", "4i", 0.2858, 0, 0.7849], ["Sr", "8j", 0.2197, 0.1667, 0.2279], ["O", "2a", 0, 0, 0], ["N", "4g", 0, 0.3338, 0], ["F", "2d", 0, 0.5, 0.5], ["F", "4h", 0, 0.2299, 0.5]], "relaxed_in": "r²SCAN", "starting_structure": "a calculated one from the Alexandria database"}, "values": {"static_permittivity": null, "electronic_permittivity": null, "ionic_permittivity": null, "refractive_index": null, "principal_refractive_indices": null, "birefringence": null, "reflectance_below_the_gap": null, "electronic_polarisability_Å3_per_formula_unit": null, "static_permittivity_tensor": null, "electronic_permittivity_tensor": null, "born_charges_e": null, "infrared_active_frequencies_cm-1": null, "permittivity_that_each_adds": null, "other_optical_frequencies_cm-1": null, "highest_polar_longitudinal_frequency_cm-1": null}, "ground_state": {"method": "r²SCAN", "program": "dft", "energy_above_hull_meV_per_atom": 76, "magnetic_order": "ferromagnetic", "kind_of_order_is_decided_in_this_method": false}, "notes_on_the_results": {"notes": ["No permittivity is given. In r²SCAN the gap is under 0.3 eV, so the crystal was relaxed again in PBEsol. These results are for that crystal, and the structure that is given is the one from which it began. The new cell is 2.3% smaller. In PBEsol the crystal has no gap, so it screens a steady field completely.", "The crystal has no gap in r²SCAN, and a separate run found one of 0.29 eV in HSE06.", "The remaining notes are on the crystal's structure and ground state.", "The magnetic order is undecided, since a rougher run with opposed spins, which are slight within the atomic spheres, ended near or below parallel spins and wasn't followed up."]}, "run_times": {"this_property": ["PBEsol single point (12 atoms, 36 k-points, spin-polarised): 8 s on 4 vCPUs (Intel Xeon).", "PBEsol single point (12 atoms, 432 k-points, spin-polarised): 16 s on 16 vCPUs (Intel Xeon).", "PBEsol relaxation (12 atoms, 192 k-points, spin-polarised, 5 steps): 7 s on 16 vCPUs (AMD EPYC).", "PBEsol single point with band energies, 2 runs (12 atoms, 432 k-points, spin-polarised): 26 s (bands at 7 k-points) and 50 s (bands at 306 k-points) on 16 vCPUs (Intel Xeon).", "Together these used 27 vCPU-minutes."]}}